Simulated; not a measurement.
{"formula": "CsCaH3", "space_group": "Pm-3m", "property": "lattice thermal conductivity", "of": {"temperature_K": 300}, "method": {"name": "the phonons' Boltzmann equation with three-phonon, four-phonon and isotope scattering, and wave-like tunnelling between branches, on forces from r²SCAN", "program": "The DFT code, phono3py 4.13 and FourPhonon 1.3, with our own scripts for the force constants", "known_error": "In our test of r²SCAN near 300 K on 7 crystals with such strongly damped phonons, it was typically a factor of 1.4 from the measured value, and mostly too low. None of those was a metal or a magnet, or held hydrogen."}, "notes": ["The crystal is taken as perfectly ordered, and any mixing of its elements on one kind of site, as in a solid solution, would usually lower the conductivity, and greatly if their masses differ widely.", "The conductivity is a mean over directions, for the perfect lattice as it is at 0 K, whether or not that survives to this temperature.", "The force constants were fitted to the forces in 74 randomly displaced supercells, with Born charges found by perturbation theory with r²SCAN.", "The strongest bonds set the cubic forces' share, which says little of a loosely held atom.", "The carriers' medians are weighted by the heat that each mode carries, and that of the free path needn't be the product of the other two. These medians follow whichever modes still carry the heat, so more scattering can raise them.", "Branches are counted from the lowest at each wavevector.", "The phonons' mesh has 2,197 wavevectors, and a listed mode's share of the heat is that of all its equivalent wavevectors together. The modes nearest Γ also stand for the longer waves that the mesh misses, so their shares, and those of the lowest frequencies, depend on the mesh.", "Tunnelling between branches is in the conductivity, and is left out of the shares of the heat and of the medians.", "Hydrogen's zero-point motion is large, and its effect on the force constants is left out. In our test, r²SCAN gave LiH 1.5 times its measured conductivity, and NaH 3 times a pressed pellet's.", "Wavevectors q are in the reciprocal axes of the conventional cell.", "The remaining notes are on the crystal's structure and ground state.", "The gap in r²SCAN is typically 20 to 30% too narrow, by our tests."], "caution": "Some of these results are doubtful; see the notes after them.", "values": {"conductivity_W_per_m_K": 6.9, "isotopically_pure_conductivity_W_per_m_K": 7.5, "conductivity_in_100_nm_grains_W_per_m_K": 4.7, "frequency_below_which_heat_is_carried_in_100_nm_grains_cm-1": {"50%": 143, "90%": 173}, "percent_of_heat_by_the_lowest_three_branches_in_100_nm_grains": 33, "lattice_thermal_diffusivity_mm2_per_s": 5.0, "isochoric_heat_capacity_MJ_per_m3_K": 1.38, "heat_carriers": {"median_free_path_nm": 27, "median_speed_km_per_s": 2.5, "median_lifetime_ps": 9.7, "percent_of_heat_capacity_that_carries_half_the_heat": 4.7}, "frequency_below_which_heat_is_carried_cm-1": {"50%": 133, "90%": 169}, "percent_of_heat_by_frequency_cm-1": {"0 to 20": 5, "20 to 40": 25, "40 to 60": 16, "60 to 80": 1, "80 to 100": 0, "100 to 120": 0, "120 to 140": 10, "140 to 160": 25, "160 to 180": 13, "over 180": 5}, "percent_of_heat_by_branch": {"1": 11, "2": 16, "3": 19, "4": 17, "5": 22, "6": 11, "7 to 15": 3}, "modes_that_carry_the_most_heat": [{"branch": 3, "at": "q = (1/13, 1/13, 0)", "equivalent_wavevectors": 12, "frequency_cm-1": 31, "speed_km_per_s": 3.6, "lifetime_ps": 70, "percent_of_heat": 5.1}, {"branch": 3, "at": "q = (1/13, 0, 0)", "equivalent_wavevectors": 6, "frequency_cm-1": 22, "speed_km_per_s": 3.8, "lifetime_ps": 93, "percent_of_heat": 4.3}, {"branch": 2, "at": "q = (1/13, 1/13, 0)", "equivalent_wavevectors": 12, "frequency_cm-1": 20, "speed_km_per_s": 2.5, "lifetime_ps": 82, "percent_of_heat": 2.7}, {"branch": 3, "at": "q = (2/13, 1/13, 0)", "equivalent_wavevectors": 24, "frequency_cm-1": 46, "speed_km_per_s": 2.8, "lifetime_ps": 37, "percent_of_heat": 2.6}, {"branch": 3, "at": "q = (1/13, 1/13, 1/13)", "equivalent_wavevectors": 8, "frequency_cm-1": 38, "speed_km_per_s": 3.4, "lifetime_ps": 57, "percent_of_heat": 2.1}, {"branch": 2, "at": "q = (2/13, 1/13, 0)", "equivalent_wavevectors": 24, "frequency_cm-1": 31, "speed_km_per_s": 2.1, "lifetime_ps": 46, "percent_of_heat": 1.9}, {"branch": 1, "at": "q = (1/13, 1/13, 0)", "equivalent_wavevectors": 12, "frequency_cm-1": 20, "speed_km_per_s": 2.3, "lifetime_ps": 56, "percent_of_heat": 1.7}, {"branch": 1, "at": "q = (1/13, 0, 0)", "equivalent_wavevectors": 6, "frequency_cm-1": 15, "speed_km_per_s": 2.5, "lifetime_ps": 75, "percent_of_heat": 1.6}], "heat_capacity_weighted_anharmonic_linewidth_percent_of_frequency": 4.9, "cubic_forces_at_classical_thermal_displacements_percent_of_harmonic": 20, "four_phonon_percent_of_heat_carrying_phonons_scattering": 11, "tunnelling_percent_of_conductivity": 3}, "structure": {"cell": {"a": 4.603}, "sites": [["Cs", "1a", 0, 0, 0], ["Ca", "1b", 0.5, 0.5, 0.5], ["H", "3c", 0, 0.5, 0.5]], "relaxed_in": "r²SCAN", "starting_structure": "a calculated one from the Materials Project"}, "ground_state": {"method": "r²SCAN", "program": "dft", "energy_above_hull_meV_per_atom": 6, "magnetic_order": "none"}, "notes_on_the_results": {"notes": ["The conductivity would be 14% higher without four-phonon scattering, and 6% lower in the relaxation-time approximation.", "Our own correction for the longest sound waves, which phono3py's mesh samples poorly, gives 8% of the conductivity.", "The grains' walls are taken to scatter every phonon. The conductivity in grains includes 0.20 W/(m K) of tunnelling, which was calculated again with the walls' scattering added to the modes' widths.", "By the fitted force constants, the lowest optical mode at Γ is 115 cm⁻¹, with 73% of its kinetic energy on Ca and 24% on Cs; and the lowest mode of the waves that double the cell, at M, is 57 cm⁻¹, with 100% of its kinetic energy on Cs. A mode can be low because its atoms are heavy, so these shares needn't show which atom is held most loosely.", "At 300 K its phonons are strongly damped. Heat then also shifts their frequencies, which is left out, and can change the value by a third or more.", "A separate calculation of its harmonic spectrum, by frozen waves, found no imaginary mode at its own wavevectors.", "The remaining notes are on the crystal's structure and ground state.", "Learned potentials relaxed some other structures of this formula and put them higher, and DFT didn't calculate them, so one may still be lower."]}, "run_times": {"this_property": ["Drawing of randomly displaced supercells: 1 s on 4 vCPUs (AMD EPYC).", "r²SCAN single point, 70 runs: from 7 s (20 atoms, 2×2×2 k-mesh) to 19 s (30 atoms, 16 k-points) on 4 vCPUs (AMD EPYC), summing to 14 min.", "r²SCAN single point, 8 runs (30 atoms): from 6 s (18 k-points) to 11 s (24 k-points) on 16 vCPUs (AMD EPYC), summing to 63 s.", "r²SCAN DFPT permittivity and Born charges with their ground state (5 atoms, 5×5×5 k-mesh, further k-points of its own for the field's response): 11 s on 4 vCPUs (AMD EPYC).", "phono3py and FourPhonon, phonon Boltzmann transport with three-phonon scattering and randomly sampled four-phonon processes, after a fit of force constants to given forces (5 atoms, 2,197 three-phonon q-points): 80 s on 16 vCPUs (AMD EPYC).", "Together these used 95 vCPU-minutes."]}}